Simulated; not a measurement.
{"formula": "Mo4Ir5Zn", "space_group": "P4/mmm", "property": "orbital make-up of the electronic states", "method": {"name": "r²SCAN, with Löwdin's projections of the states", "program": "our DFT code", "known_error": "In our tests on 61 crystals, our DFT code and VASP agreed within 0.05 eV on a centre and 1 point on a share nine times in ten, but another choice of orbitals often changes a share by 10 to 60% of itself, and typically moves a centre by 0.1 eV, or by 0.3 for an early metal's d and 0.7 for a metal's p."}, "notes": ["Our DFT code projects the states on free atoms' orbitals, made orthogonal by Löwdin's method, and our own script averages over energy, so counts and shares are approximate.", "A shell's centre is the mean energy of the middle 80% of its filled states, over all its element's atoms, and its marks are the means around their 10% and 90% points. Its count includes its share of the bonds, so a formally empty shell has one too.", "In our tests against measurement (in arXiv:1505.05245 and arXiv:2007.11150), r²SCAN put the d states of Zn and Cd 1.6 to 3.2 eV too high.", "Energies are from the Fermi level, and states are counted down to −12 eV, or −17 for Mo 4d and Zn 3d. A shell may have gaps between its marks, so its centre is a mean and needn't be a level. Weight in a distant band can pull a mark far out, and the centre too.", "Densities of states are of both spins, and are converged to about 5%, except beside narrow peaks and in dips. Those at the Fermi level are averaged over about 0.1 eV, so beside a steep edge they take in its tail.", "The rest of the states lies in shells that aren't named, such as most elements' outer s, or in no orbital, as between the atoms. Most metals' empty p shells aren't projected on, so their neighbours' counts and shares take in part of that weight.", "These states are calculated without spin–orbit coupling, which would split Ir 5d."], "structure": {"cell": {"a": 2.775, "c": 18.88}, "sites": [["Mo", "2g", 0, 0, 0.1027], ["Mo", "2g", 0, 0, 0.3082], ["Ir", "1c", 0.5, 0.5, 0], ["Ir", "2h", 0.5, 0.5, 0.2039], ["Ir", "2h", 0.5, 0.5, 0.4043], ["Zn", "1b", 0, 0, 0.5]], "relaxed_in": "r²SCAN", "starting_structure": "a calculated one from the Alexandria database"}, "values": {"filled_shells": {"Mo 4d": {"electrons_per_atom": 5.2, "centre_eV": -3.04, "lower_mark_eV": -5.8, "upper_mark_eV": -0.7}, "Ir 5d": {"electrons_per_atom": 7.9, "centre_eV": -3.37, "lower_mark_eV": -5.7, "upper_mark_eV": -1.0}, "Zn 3d": {"electrons_per_atom": 9.9, "centre_eV": -7.25, "lower_mark_eV": -7.7, "upper_mark_eV": -6.0}}, "states_at_the_fermi_level_per_eV_per_atom": 0.47, "mean_states_per_eV_per_atom_in_ranges_from_the_fermi_level": {"−1.5 to 0 eV": 0.9, "−0.3 to 0 eV": 0.58, "0 to 0.3 eV": 0.41, "0 to 1.5 eV": 0.63}, "shares_at_the_fermi_level_percent": {"Mo 4d": 48, "Ir 5d": 40, "the rest": 12}, "states_at_the_fermi_level_per_eV_per_atom_of_its_element": {"Mo 4d": 0.56, "Ir 5d": 0.37, "Zn 3d": 0.016}}, "ground_state": {"method": "r²SCAN", "program": "our DFT code", "energy_above_hull_meV_per_atom": 16, "magnetic_order": "none"}, "notes_on_the_results": {"notes": ["Within 1.5 eV of the Fermi level the density of states, per eV and atom and averaged over about 0.1 eV, is highest (1.21) at the lower end of that range. Within 1.5 eV of the Fermi level it is lowest (0.37) at +0.35 eV."]}, "run_times": {"this_property": ["Our DFT code, r²SCAN single point with density of states (10 atoms, 507 k-points, 2,304-point k-mesh for the density of states): 23 s on 16 vCPUs (AMD EPYC)."]}}